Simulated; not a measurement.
{"series": "Responses to fields and strains: Hf0.5Zr0.5O2 with 2 Ca on cation sites and 2 anion vacancies, in a cell of 32 formula units, as a (111) film", "what_changes": "the strain", "about": "These values are gathered from the members' own records, and the series may have further members that aren't given here. A pair of members is compared in the methods that have both. The methods disagree on it if two put it in opposite orders, each by more than any stated margin, and it's otherwise too close to tell if one is within that margin. Signs are counted likewise. A percentage is null where the mean size is within the margin. Agreement between methods doesn't show that they're right.", "quantities": [{"quantity": "the polar phase's static permittivity normal to the film", "methods_and_checks": ["DFT, for one domain at 0 K, from structures that the learned potential PET-MAD proposed. Each functional has its own relaxations. Against measurements, the static permittivity of stress-free cells in r²SCAN+rVV10 had errors of −31 to +145% (8 values) in HfO2 and its alloys and −11 to +27% (6 values) in ZrO2 and its alloys."], "members": [{"member": "-2%", "r²SCAN+rVV10": 24.2, "r²SCAN": 25.5, "PBEsol": 25.8, "LDA": 24.6}, {"member": "0%", "r²SCAN+rVV10": 23.3, "r²SCAN": 23.9, "PBEsol": 24.5, "LDA": 23.5}, {"member": "2%", "r²SCAN+rVV10": 26.3, "r²SCAN": 26.7, "PBEsol": 28.3, "LDA": 26.1}], "agreement": {"margin": 0.3, "all methods": {"on_each_member's_sign": {"agree": 3, "disagree": 0}, "on_each_pair's_order": {"agree": 3, "disagree": 0}}, "r²SCAN against r²SCAN+rVV10": {"on_each_member's_sign": {"agree": 3, "disagree": 0}, "on_each_pair's_order": {"agree": 3, "disagree": 0}, "mean_difference": 0.767, "mean_absolute_difference_as_percent_of_the_mean_size": 3.1, "mean_absolute_difference_in_changes_between_members_as_percent_of_their_mean_size": 30.0}, "PBEsol against r²SCAN+rVV10": {"on_each_member's_sign": {"agree": 3, "disagree": 0}, "on_each_pair's_order": {"agree": 3, "disagree": 0}, "mean_difference": 1.6, "mean_absolute_difference_as_percent_of_the_mean_size": 6.5, "mean_absolute_difference_in_changes_between_members_as_percent_of_their_mean_size": 26.7}, "LDA against r²SCAN+rVV10": {"on_each_member's_sign": {"agree": 3, "disagree": 0}, "on_each_pair's_order": {"agree": 3, "disagree": 0}, "mean_difference": 0.133, "mean_absolute_difference_as_percent_of_the_mean_size": 1.1, "mean_absolute_difference_in_changes_between_members_as_percent_of_their_mean_size": 20.0}}}, {"quantity": "the polar phase's e33, in C/m²", "methods_and_checks": ["DFT, for one domain at 0 K, from structures that the learned potential PET-MAD proposed. Each functional has its own relaxations. Signs are for an axis along the polarisation, as counted from the fluorite structure. This quantity wasn't checked against measurements in HfO2 or ZrO2."], "members": [{"member": "-2%", "r²SCAN+rVV10": -1.81, "r²SCAN": -1.54, "PBEsol": -1.67, "LDA": -2.06}, {"member": "0%", "r²SCAN+rVV10": -1.16, "r²SCAN": -0.97, "PBEsol": -1.05, "LDA": -1.24}, {"member": "2%", "r²SCAN+rVV10": -0.85, "r²SCAN": -0.85, "PBEsol": -0.79, "LDA": -0.78}], "agreement": {"margin": 0.015, "all methods": {"on_each_member's_sign": {"agree": 3, "disagree": 0}, "on_each_pair's_order": {"agree": 3, "disagree": 0}}, "r²SCAN against r²SCAN+rVV10": {"on_each_member's_sign": {"agree": 3, "disagree": 0}, "on_each_pair's_order": {"agree": 3, "disagree": 0}, "mean_difference": 0.153, "mean_absolute_difference_as_percent_of_the_mean_size": 12.0, "mean_absolute_difference_in_changes_between_members_as_percent_of_their_mean_size": 28.1}, "PBEsol against r²SCAN+rVV10": {"on_each_member's_sign": {"agree": 3, "disagree": 0}, "on_each_pair's_order": {"agree": 3, "disagree": 0}, "mean_difference": 0.103, "mean_absolute_difference_as_percent_of_the_mean_size": 8.1, "mean_absolute_difference_in_changes_between_members_as_percent_of_their_mean_size": 8.3}, "LDA against r²SCAN+rVV10": {"on_each_member's_sign": {"agree": 3, "disagree": 0}, "on_each_pair's_order": {"agree": 3, "disagree": 0}, "mean_difference": -0.0867, "mean_absolute_difference_as_percent_of_the_mean_size": 10.5, "mean_absolute_difference_in_changes_between_members_as_percent_of_their_mean_size": 33.3}}}, {"quantity": "the polar phase's d33 with its plane clamped, in pm/V", "methods_and_checks": ["DFT, for one domain at 0 K, from structures that the learned potential PET-MAD proposed. Each functional has its own relaxations. Signs are for an axis along the polarisation, as counted from the fluorite structure. This quantity wasn't checked against measurements in HfO2 or ZrO2."], "members": [{"member": "-2%", "r²SCAN+rVV10": -4.79, "r²SCAN": -5.83, "PBEsol": -4.98, "LDA": -4.34}, {"member": "0%", "r²SCAN+rVV10": -1.71, "r²SCAN": -1.88, "PBEsol": -1.62, "LDA": -1.04}, {"member": "2%", "r²SCAN+rVV10": 3.43, "r²SCAN": 3.09, "PBEsol": 4.75, "LDA": 3.26}], "agreement": {"margin": 0.05, "all methods": {"on_each_member's_sign": {"agree": 3, "disagree": 0}, "on_each_pair's_order": {"agree": 3, "disagree": 0}}, "r²SCAN against r²SCAN+rVV10": {"on_each_member's_sign": {"agree": 3, "disagree": 0}, "on_each_pair's_order": {"agree": 3, "disagree": 0}, "mean_difference": -0.517, "mean_absolute_difference_as_percent_of_the_mean_size": 15.6, "mean_absolute_difference_in_changes_between_members_as_percent_of_their_mean_size": 10.6}, "PBEsol against r²SCAN+rVV10": {"on_each_member's_sign": {"agree": 3, "disagree": 0}, "on_each_pair's_order": {"agree": 3, "disagree": 0}, "mean_difference": 0.407, "mean_absolute_difference_as_percent_of_the_mean_size": 16.1, "mean_absolute_difference_in_changes_between_members_as_percent_of_their_mean_size": 18.4}, "LDA against r²SCAN+rVV10": {"on_each_member's_sign": {"agree": 3, "disagree": 0}, "on_each_pair's_order": {"agree": 3, "disagree": 0}, "mean_difference": 0.317, "mean_absolute_difference_as_percent_of_the_mean_size": 13.0, "mean_absolute_difference_in_changes_between_members_as_percent_of_their_mean_size": 10.2}}}, {"quantity": "the tetragonal phase's static permittivity normal to the film, with its fourfold axis at about 55° to the film's normal", "methods_and_checks": ["DFT, for one domain at 0 K, from structures that the learned potential PET-MAD proposed. Each functional has its own relaxations. Against measurements, the static permittivity of stress-free cells in r²SCAN+rVV10 had errors of −31 to +145% (8 values) in HfO2 and its alloys and −11 to +27% (6 values) in ZrO2 and its alloys."], "members": [{"member": "-2%", "note": "In every method the tetragonal cell has distorted with the cell's own period, and only 22 to 36% of the Hf and Zr that could have eight bonds keep them. That can halve its permittivity.", "r²SCAN+rVV10": 26.4, "r²SCAN": 27.3, "PBEsol": 27.4, "LDA": 29.2}, {"member": "0%", "note": "In every method the tetragonal cell has distorted with the cell's own period, and only 44 to 53% of the Hf and Zr that could have eight bonds keep them. That can halve its permittivity.", "r²SCAN+rVV10": 31.4, "r²SCAN": 33.0, "PBEsol": 31.9, "LDA": 29.2}, {"member": "2%", "note": "In every method the tetragonal cell has distorted with the cell's own period, and only 22 to 31% of the Hf and Zr that could have eight bonds keep them. That can halve its permittivity.", "r²SCAN+rVV10": 23.9, "r²SCAN": 26.9, "PBEsol": 25.4, "LDA": 23.9}], "agreement": {"margin": 0.3, "all methods": {"on_each_member's_sign": {"agree": 3, "disagree": 0}, "on_each_pair's_order": {"agree": 2, "disagree": 0, "too_close_to_tell": 1}}, "r²SCAN against r²SCAN+rVV10": {"on_each_member's_sign": {"agree": 3, "disagree": 0}, "on_each_pair's_order": {"agree": 3, "disagree": 0}, "mean_difference": 1.83, "mean_absolute_difference_as_percent_of_the_mean_size": 6.7, "mean_absolute_difference_in_changes_between_members_as_percent_of_their_mean_size": 28.0}, "PBEsol against r²SCAN+rVV10": {"on_each_member's_sign": {"agree": 3, "disagree": 0}, "on_each_pair's_order": {"agree": 3, "disagree": 0}, "mean_difference": 1.0, "mean_absolute_difference_as_percent_of_the_mean_size": 3.7, "mean_absolute_difference_in_changes_between_members_as_percent_of_their_mean_size": 13.3}, "LDA against r²SCAN+rVV10": {"on_each_member's_sign": {"agree": 3, "disagree": 0}, "on_each_pair's_order": {"agree": 2, "disagree": 0, "too_close_to_tell": 1}, "mean_difference": 0.2, "mean_absolute_difference_as_percent_of_the_mean_size": 6.1, "mean_absolute_difference_in_changes_between_members_as_percent_of_their_mean_size": 66.7}}}]}